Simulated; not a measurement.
{"formula": "Sc3Co2In3", "space_group": "Immm", "property": "magnetic ground state among collinear orders", "method": {"name": "r²SCAN", "program": "dft", "known_error": "On metals of V to Ni other than oxides and halides in our tests, it told rightly whether a magnet has a net moment or is an antiferromagnet in 82 of 96, made strong magnets' net moments 14% too large on average, and gave moments to 13 of 22 that have no magnetic order. Its competing phases and elements may have used any of our builds. Put on one zero, their energies agreed within 0.13 meV per atom in nine of ten, but about one magnetic run in fifty ended in another state."}, "notes": ["The moments are spins alone, and a site's is that within a sphere whose radius is about 0.4 of its atom's shortest bond.", "A label such as Sc2 counts that element's sites, in the structure's order.", "r²SCAN puts the magnetic metals Cr, Fe and Co too low in energy beside many of their compounds, so one that has been made can seem unstable, most of all where that element is among its competing phases.", "Plain r²SCAN's moments in the antiferromagnetic metals that we tested were about right where the measured ones are large, but 1 to 2 μB too high where those are about 2 μB or less. Plain r²SCAN also gives moments, small or large, to many metals that have no magnetic order."], "caution": "Some of these results are doubtful; see the notes after them.", "values": {"magnetic_order": "antiferromagnetic", "kind_of_order_is_decided_in_this_method": false, "net_moment_μB_per_formula_unit": 0.0, "site_moments_μB": {"Sc2": [0.19, -0.19], "Co": [1.5, -1.5]}, "list_of_orders": [{"order": "the ground state's order (spins opposed in none of the Co–Co pairs at 3.12 Å, none at 4.44 Å and all at 7.67 Å)", "energy_meV_per_magnetic_atom": -0.8}, {"order": "parallel spins", "energy_meV_per_magnetic_atom": 0}, {"order": "spins opposed in half of the Co–Co pairs at 3.12 Å, all at 4.44 Å and none at 7.67 Å", "energy_meV_per_magnetic_atom": 11.3}, {"order": "spins opposed in half of the Co–Co pairs at 3.12 Å, all at 4.44 Å and all at 7.67 Å", "energy_meV_per_magnetic_atom": 28}, {"order": "spins opposed in all of the Co–Co pairs at 3.12 Å, none at 4.44 Å and all at 7.67 Å", "energy_meV_per_magnetic_atom": 62}]}, "structure": {"cell": {"a": 4.4, "b": 4.467, "c": 15.475}, "sites": [["Sc", "2a", 0, 0, 0], ["Sc", "4j", 0.5, 0, 0.348], ["Co", "4i", 0, 0, 0.244], ["In", "2c", 0.5, 0.5, 0], ["In", "4j", 0.5, 0, 0.1476]], "relaxed_in": "r²SCAN", "starting_structure": "a calculated one from the Alexandria database"}, "ground_state": {"method": "r²SCAN", "program": "dft", "energy_above_hull_meV_per_atom": 49}, "notes_on_the_results": {"notes": ["By their coarse meshes of k-points, the list's energies can be several meV off.", "The crystal's relaxation moved far from the starting structure.", "The crystal's relaxation began in space group C2/m with 8 atoms in the primitive cell, and ended within 0.03 Å of the higher symmetry of space group Immm.", "The magnetic order is undecided, since the lowest states are too close to rank with confidence. One of them has a net moment of 2.5 μB per formula unit, and the values are for another. Spins are parallel out to 7.05 Å, and opposed in all of the Co–Co pairs at 7.55 Å and in all at 7.92 Å. The spins form alternating (001) layers, 7.7 Å apart.", "This is the lowest state found from 24 collinear starts. The list's distances and energies, per Co, are from rougher runs with fewer k-points, on one structure close to the final one. With the two compared states relaxed and with the full k-points, this state lies 1.4 meV per Co below parallel spins. The list leaves out further states, from +47 up."]}}